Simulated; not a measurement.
{"molecule": "SiF3(NHMe)", "what": "The cross section and rate for the ionisation of trifluoro(methylamino)silane by electrons, with its polarisability, in the gas", "formula": "CH4F3NSi", "ligands": {"NHMe": "methylamido"}, "about": "Each species is calculated as one molecule in vacuum, in its lowest form found. Molecules are chosen to fill series, and some have never been made.", "series": ["The ions of Si(NHMe)X3, in the gas", "The ions of SiF3X, in the gas", "The ions of SiFₙ(NHMe), in the gas"], "method": {"structure": "The lowest form found of the neutral, a singlet, from starts that the learned potential OrbMol-v2 proposed. It was relaxed in ωB97X-D3(BJ), in PySCF.", "cross_section": "The binary-encounter-Bethe (BEB) model of Kim and Rudd (Phys. Rev. A 50, 3954), a formula with no fitted constant, on the binding and kinetic energies of Hartree–Fock orbitals from PySCF 2.15.1. Those are in def2-TZVP. The level with the largest share (100%) of the orbital that ωB97X-D3(BJ)'s ion lacks is moved to ωB97M-V's vertical ionisation energy, as is any that lies above that, and the others keep Hartree–Fock's energies, which are often too deep. The rates depend strongly on those levels, so they're rougher than the peak. It's the total over all the ions that a collision gives, but leaves out excitation followed by autoionisation. Orbitals of like energies are listed together. Atoms beyond Ne have that basis uncontracted, and SBKJC core potentials, after Huo and Kim (Chem. Phys. Lett. 319, 576). Ionisation from those cores is left out.", "on_G₀W₀'s_levels": "The same sum, on ωB97X-D3(BJ)'s orbitals in that basis, with their binding energies from PySCF's G₀W₀ (density-fitted, by analytic continuation), and with no level moved. Each estimates a band of the photoelectron spectrum, without spin–orbit coupling, though beyond about 20 eV a real band often breaks up into satellites. Levels that DFT puts deeper than 40 eV only keep DFT's energies, and are marked so. A level's make-up is Löwdin's, in the free atoms' orbitals.", "dipole_and_polarisability": "ωB97M-V without its VV10 term, in PySCF, with all electrons in x2c-TZVPPall and diffuse functions. The polarisability is the electronic part alone, from the dipole in small static fields."}, "checks_against_measurements": ["On 13 measured peak cross sections of main-group molecules (etchants, CO2 and halides of Si, Ga, Ge and Sn), BEB on Hartree–Fock's levels is off by a mean of 1.54 Å² (20.6%), and it misses the limits that were set beforehand (20% in values, 50% in their differences, and 85% of those with the right sign). Its mean signed error is -9.8%, and its largest is 3.71 Å². Its differences between related molecules are 38% off, and 10 of the 11 that are clearly not zero have the right sign. On those 13, BEB on G₀W₀'s levels is off by 22.7%, and misses the limits too. On 7 more (alcohols, oxides of nitrogen and C2H2), which are too few to judge, the two are off by 12.5% and 20.6%, or 16.1% and 19.5% with a rough value for SiMe4.", "The rates, and the cross sections away from the peak, aren't checked.", "On 240 measured photoelectron bands up to 20 eV, of 50 small closed-shell molecules with no metal (matched in order), G₀W₀ is off by a mean of 0.24 eV (1.6%) and at most 1.0 eV, which passes the limit of 3% that was set beforehand. On 58 measured first bands of closed shells, many with heavy atoms, G₀W₀ is off by a mean of 0.15 eV (1.3%) and at most 0.5 eV, which passes the limit of 3% that was set beforehand. Radicals' aren't checked.", "On 16 measured polarisabilities (of hydrides, halides, three metallocenes and OsO4), ωB97M-V is off by a mean of 0.31 Å³ (3.6%), which passes the limit of 6% that was set beforehand, as do its trends. It had no case like this one, so this counts as unchecked."], "vertical_ionisation_energy_eV": {"ωB97M-V": 10.3, "PBE0-D3(BJ)": 10.17, "r²SCAN-D4": 10.01, "B2GP-PLYP-D3(BJ)": 10.32, "CCSD(T)": 10.41}, "Hartree–Fock_orbitals_[binding_eV,kinetic_eV,electrons]": [[11.4, 42.5, 2, "moved to the ionisation energy"], [14.8, 34.2, 2], [16.5, 43.5, 2], [16.7, 34.3, 2], [17.5, 88.4, 2], [17.9, 79.5, 4], [18.4, 67.1, 2], [18.7, 78.8, 4], [19.7, 60.6, 2], [20.1, 74.7, 4], [22.1, 65.7, 2], [25.4, 38.1, 2], [32.7, 47.7, 2], [43.5, 104.7, 4], [44.2, 97.9, 2], [306.8, 436.0, 2], [423.6, 601.8, 2], [715.7, 1013.4, 6]], "BEB_cross_section_Å²": {"12 eV": 0.178, "15 eV": 0.493, "20 eV": 1.57, "30 eV": 4.58, "50 eV": 7.77, "70 eV": 8.99, "100 eV": 9.4, "200 eV": 8.26, "500 eV": 5.27, "1000 eV": 3.31}, "its_peak": {"eV": 100, "Å²": 9.4}, "BEB_rate_coefficient_for_Maxwellian_electrons_m³_per_s": {"kT = 2 eV": {"value": 9.1e-17, "with_the_methods'_highest_and_lowest_ionisation_energies": [8.6e-17, 1.1e-16]}, "kT = 3 eV": {"value": 8.3e-16, "with_the_methods'_highest_and_lowest_ionisation_energies": [8e-16, 9.2e-16]}, "kT = 5 eV": {"value": 6.6e-15, "with_the_methods'_highest_and_lowest_ionisation_energies": [6.5e-15, 7e-15]}, "kT = 10 eV": {"value": 4.4e-14, "with_the_methods'_highest_and_lowest_ionisation_energies": [4.4e-14, 4.6e-14]}}, "on_G₀W₀'s_levels": {"G₀W₀_levels_[binding_eV,kinetic_eV,electrons,make-up]": [[10.5, 44.8, 2, "75% N 2p"], [14.1, 38.7, 2, "34% C 2p, 31% H 1s"], [15.4, 90.3, 2, "99% F 2p"], [15.7, 72.0, 6, "69% F 2p"], [16.0, 45.6, 2, "36% C 2p, 30% F 2p"], [16.6, 78.9, 4, "92% F 2p"], [16.9, 58.4, 2, "49% F 2p, 20% N 2p"], [18.1, 73.6, 4, "82% F 2p"], [18.3, 53.3, 2, "44% F 2p, 25% N 2p"], [20.1, 60.5, 2, "57% F 2p"], [22.9, 39.3, 2, "33% C 2s, 31% H 1s"], [28.4, 48.6, 2, "52% N 2s"], [37.6, 105.6, 4, "88% F 2s"], [38.4, 96.7, 2, "82% F 2s"], [280.7, 435.5, 2, "99% C 1s", "DFT's"], [392.4, 601.3, 2, "100% N 1s", "DFT's"], [673.9, 1012.8, 6, "100% F 1s", "DFT's"]], "BEB_cross_section_Å²": {"12 eV": 0.138, "15 eV": 0.468, "20 eV": 2.05, "30 eV": 5.46, "50 eV": 8.95, "70 eV": 10.2, "100 eV": 10.6, "200 eV": 9.25, "500 eV": 5.86, "1000 eV": 3.66}, "its_peak": {"eV": 98, "Å²": 10.6}, "BEB_rate_coefficient_for_Maxwellian_electrons_m³_per_s": {"kT = 2 eV": 8.8e-17, "kT = 3 eV": 9.1e-16, "kT = 5 eV": 7.8e-15, "kT = 10 eV": 5.3e-14}, "agreement": "Its first level, at 10.55 eV, is 2% above ωB97M-V's vertical ionisation energy. Its peak is 13% above that on Hartree–Fock's levels, and its rate at kT = 3 eV is 10% above theirs."}, "in_ωB97M-V": {"dipole_moment_D": 2.99, "mean_polarisability_Å³": 6.43}, "atoms_in_ωB97X-D3(BJ)_Å": "Si 0.000 0.000 0.000; F 0.022 -0.019 -1.583; F -0.733 1.356 0.369; F 1.477 0.107 0.554; C -2.013 -1.903 0.197; N -0.715 -1.382 0.613; H -2.791 -1.711 0.942; H -2.317 -1.424 -0.736; H -1.959 -2.978 0.011; H -0.319 -1.820 1.428", "run_times": ["ωB97X-D3(BJ) relaxations of a neutral species, with its vibrations, and its single points in four functionals and with spin–orbit coupling, and its ions at that structure, its Hartree–Fock orbitals and its dipole in small fields, in PySCF (10 atoms): 591 s on 4 vCPUs (AMD EPYC).", "ωB97X-D3(BJ) single points of a neutral and its cation, with the neutral's Hartree–Fock orbitals and G0W0 levels, in PySCF (10 atoms): 24 s on 4 vCPUs (AMD EPYC)."]}